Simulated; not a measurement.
{"material": "amorphous Si₇₆B₂₄ oxynitride with 30% N", "nominal_atomic_percent": {"B": 9.11, "N": 18.61, "O": 43.43, "Si": 28.84}, "how_its_cells_were_made": "The learned potential PET-MAD-S 1.6 cooled 6 melts of about 101 atoms (starting temperature 4300 to 4500 K) at 120 K/ps, with its pressure corrected to DFT's, to 45% of their starting temperature, and then to 300 K in a few ps. VASP, in r²SCAN+rVV10 without spin, then relaxed each glass's atoms and volume at 0 K. Springs kept the hot anions from pairing. So fast a quench leaves more disorder than a real glass has, and the composition may really crystallise or unmix.", "caution": "Some of these results are doubtful; see the notes after them.", "cell": "Number 5 of 6. One cell's values scatter about the glass's.", "atoms_in_the_cell": {"B": 9, "N": 19, "O": 43, "Si": 29}, "structure": {"method": "A learned potential's quench, last relaxed in r²SCAN+rVV10 by our DFT code.", "cubic_cell_side_angstrom": 11.025, "positions_angstrom": {"B": [[3.05, 6.63, 2.7], [10.76, 7.34, 7.99], [6.28, 7.8, 6.17], [5.27, 8.04, 8.34], [6.85, 1.2, 8.09], [9.85, 10.22, 0.38], [3.51, 2.59, 6.53], [2.14, 6.68, 0.43], [3.78, 4.52, 3.7]], "N": [[8.13, 2.83, 0.08], [10.36, 10.59, 10.04], [4.77, 2.3, 6.52], [1.45, 1.07, 8.46], [1.41, 1.19, 2.88], [1.18, 5.67, 5.91], [9.08, 8.96, 0.11], [7.66, 5.45, 4.18], [4.04, 9.83, 0.74], [4.17, 1.56, 3.83], [10.31, 7.64, 6.64], [5.44, 8.63, 7.07], [0.39, 3.66, 7.85], [2.21, 2.91, 6.46], [7.78, 2.35, 2.42], [5.0, 4.15, 4.36], [7.48, 2.21, 8.5], [9.49, 5.13, 6.45], [2.33, 8.08, 0.24]], "O": [[1.03, 1.17, 0.15], [1.52, 9.65, 2.29], [10.19, 10.95, 1.49], [6.67, 1.79, 4.76], [5.66, 6.75, 5.56], [3.61, 5.87, 3.64], [2.24, 6.14, 1.7], [6.06, 6.97, 8.61], [2.93, 10.33, 4.3], [0.29, 10.36, 4.59], [3.45, 7.94, 2.75], [9.11, 0.71, 4.24], [5.54, 2.76, 0.46], [6.36, 0.03, 7.77], [6.61, 4.55, 9.58], [4.38, 8.59, 9.27], [10.45, 2.6, 1.67], [9.28, 10.17, 6.25], [6.58, 8.89, 1.18], [3.3, 3.58, 10.24], [4.52, 5.87, 10.27], [10.84, 1.31, 6.3], [9.11, 4.3, 9.12], [9.15, 4.81, 1.99], [10.13, 6.34, 4.07], [8.9, 3.13, 4.81], [7.16, 6.77, 10.95], [8.56, 8.9, 8.35], [6.45, 0.43, 0.83], [5.31, 10.28, 2.94], [5.29, 10.62, 5.39], [8.43, 7.29, 2.2], [6.84, 4.39, 6.21], [7.61, 8.08, 6.0], [2.32, 10.29, 9.71], [1.96, 5.84, 10.4], [3.75, 10.75, 7.54], [3.31, 1.87, 1.24], [10.83, 6.1, 8.52], [10.98, 8.34, 8.92], [2.89, 5.05, 8.09], [2.84, 3.69, 3.13], [4.06, 1.22, 9.75]], "Si": [[3.04, 0.49, 8.73], [7.82, 3.45, 9.55], [0.81, 0.3, 9.85], [5.19, 10.29, 6.93], [6.15, 5.3, 5.0], [0.84, 2.16, 7.24], [5.21, 2.5, 4.9], [9.68, 9.1, 9.5], [1.51, 10.64, 3.58], [2.91, 2.11, 2.8], [7.84, 7.95, 0.85], [10.66, 6.19, 5.64], [8.09, 1.96, 4.04], [8.32, 4.47, 5.49], [3.19, 5.08, 9.69], [6.9, 2.0, 0.97], [4.06, 2.37, 10.94], [8.84, 5.99, 3.1], [3.35, 9.08, 10.37], [0.23, 1.22, 1.58], [10.12, 4.73, 7.98], [1.69, 4.57, 7.01], [8.97, 3.27, 1.53], [8.94, 8.67, 6.74], [5.61, 10.15, 1.37], [10.15, 0.16, 5.36], [2.83, 8.94, 1.66], [6.12, 6.02, 9.92], [4.42, 10.94, 4.1]]}}, "density": {"method": "The volume that VASP's r²SCAN+rVV10 gave after the learned potential's quench.", "known_error": "It was 4% from the measured density (root mean square) in 45 oxide glasses and dense films.", "g_per_cm3": 2.31}, "thermal_conductivity": {"method": "Calculated by the harmonic theory of Allen and Feldman, in r²SCAN+rVV10 without spin, by our plane-wave PAW DFT code. That relaxed the cell's atoms again at its volume, to 0.003 eV/Å, and found its force constants by perturbation theory, at 500 eV and Γ. They were interpolated to 4×4×4 wavevectors, with the long-ranged forces of the Born charges. A mode's diffusivity sums its couplings to the others by the heat flux, and we gave that sum's delta function a Gaussian's standard deviation of 1.7 meV, which is four spacings of the lower half of the modes. The modes have Bose–Einstein statistics, and the structure is frozen at every temperature. Anharmonicity, the long free paths of sound waves, any electrons' heat and a film's interfaces are left out.", "known_error": "It usually reads low, and it failed its check on films. For about 55 bulk oxide glasses at room temperature, it gave a median 0.8 of the measured value, and 0.65 to 1.1 for eight in ten. About a quarter of those were measured as diffusivities, which we multiplied by our own heat capacities. For 19 oxide and nitride films the median was 0.8 too, but that range was 0.5 to 1.6, and it predicted the changes between one laboratory's films no better than assuming none. In–Zn and In–Ga–Zn oxides read 0.45 to 0.75, and no oxide of Hf or Zr could be checked. Other temperatures are nearly unchecked, and the cold values can be much lower still, as Si₃N₄'s was at 100 K.", "at_300_k_w_per_m_k": 0.952, "along_x_y_and_z_at_300_k_w_per_m_k": [0.866, 1.09, 0.896], "by_temperature_w_per_m_k": {"100 K": 0.425, "150 K": 0.62, "200 K": 0.763, "250 K": 0.87, "300 K": 0.952, "400 K": 1.07, "500 K": 1.14, "600 K": 1.19}}, "dielectric_response": {"method": "Perturbation theory in r²SCAN+rVV10 by our DFT code, on a shifted 2×2×2 mesh, with the ions' part from the harmonic modes at Γ. One soft mode can dominate that part in a cell.", "known_error": "These weren't themselves checked against measurements. In 356 oxide cells both constants were a median 2% above those of a method in VASP, whose static constant erred by about 25% against measured oxides. That one was 1.6 to 1.8 times too high for five of nine films with much La or Zr, and only 0.4 to 0.6 of the four highest measured constants, those of Nb₂O₅, SrTa₂O₆, LaLuO₃ and a bismuth borate.", "electronic_dielectric_constant": 2.56, "static_dielectric_constant": 4.54, "mean_born_charges_e": {"B": 2.03, "N": -1.97, "O": -1.73, "Si": 3.22}}, "notes_on_the_results": {"caution": ["In this cell, as last relaxed in r²SCAN+rVV10 by our DFT code, boron has only two neighbours within 2 Å at 2 of 9 sites. The learned potential's fast quench often leaves such atoms, which a real glass needn't have. In r²SCAN+rVV10, cells with them typically have a harmonic mode at 1,800 to 2,100 cm⁻¹, which cells without them lack."]}, "run_times": ["r²SCAN+rVV10 relaxation, perturbation theory with a field and Allen–Feldman sums in our DFT code (100 atoms): 383 s on 16 vCPUs (AMD EPYC)."]}